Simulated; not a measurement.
{"formula": "Er2Rh3Si", "space_group": "R-3m", "property": "electron–phonon coupling and superconductivity", "method": {"name": "Harmonic phonons and their coupling to the electrons by linear response in r²SCAN, without spin–orbit coupling, and then the isotropic Eliashberg equations, with an assumed μ* of 0.13, the conventional value (arXiv:cond-mat/9604124), which we take at the phonons' root mean square energy", "program": "our DFT code", "known_error": "In our tests on 39 superconductors it gave 0.3 to 5.5 times the measured transition temperature, and typically 1.3 times, on 20 its λ was typically 1.5 times the value inferred from experiment, and a few metals that hardly superconduct, or don't, got transitions of up to 12 K, but no crystal in those tests has 4f moments."}, "notes": ["The mesh of phonons stands for a supercell 11 Å wide. The electrons' smearing of 0.4 eV, with which the phonons were calculated, can hide a weak charge-density wave. For the sums over the Fermi surface, the phonons and their coupling were interpolated onto a much denser mesh.", "The 4f moments of Er, which would break the pairs and could remove any transition, are left out.", "Our own script gets the gap at 0 K, which is Δ and not 2Δ, from the isotropic transition by Mitrović's fit, the coherence length from that gap, and the penetration depth from λ and the plasma energy, as means over directions for a crystal without defects.", "The remaining notes are on the crystal's structure and ground state.", "Er is calculated as trivalent, with its 4f electrons held in the core, so their moment and levels are left out. Its PAW file is pslibrary's, regenerated with an added f projector that was set by agreement with VASP."], "caution": "Some of these results are doubtful; see the notes after them.", "structure": {"cell": {"a": 5.521, "c": 11.462}, "sites": [["Er", "6c", 0, 0, 0.3701], ["Rh", "9d", 0.5, 0, 0.5], ["Si", "3a", 0, 0, 0]], "relaxed_in": "r²SCAN", "starting_structure": "a calculated one from the Materials Project"}, "values": {"electron_phonon_coupling_lambda": 0.49, "lambda_by_the_element_that_moves": {"Er": 0.19, "Rh": 0.24, "Si": 0.06}, "three_lowest_branches_share_of_lambda_percent": 29, "most_strongly_coupled_share_of_the_zone_that_gives_half_of_lambda_percent": 45, "superconducting_temperature_without_4f_moments_K": 0.85, "superconducting_temperature_at_other_mu_star_without_4f_moments_K": {"0.10": 1.5, "0.16": 0.42}, "superconducting_temperature_anisotropic_without_4f_moments_K": 1.1, "superconducting_temperature_by_mcmillans_formula_without_4f_moments_K": 1.0, "superconducting_temperature_by_allen_and_dynes_formula_without_4f_moments_K": 1.0, "superconducting_gap_without_4f_moments_meV": 0.13, "gap_spread_without_4f_moments_percent": 78, "london_penetration_depth_without_4f_moments_nm": 53, "coherence_length_without_4f_moments_nm": 560, "sommerfeld_coefficient_with_phonon_enhancement_mJ_per_K2_per_mol_of_formula_units": 10, "states_of_both_spins_at_fermi_level_per_eV_per_atom": 0.49, "plasma_energy_eV": 4.5, "root_mean_square_fermi_speed_1e6_m_per_s": 0.52, "coupling_weighted_logarithmic_mean_phonon_energy_meV": 14, "coupling_weighted_root_mean_square_phonon_energy_meV": 18, "lambda_times_mean_square_phonon_energy_meV2": 150, "phonon_energy_below_which_half_of_lambda_lies_meV": 14, "highest_phonon_energy_meV": 47}, "ground_state": {"method": "r²SCAN", "program": "our DFT code", "energy_above_hull_meV_per_atom": 10, "magnetic_order_without_4f_moments": "none"}, "notes_on_the_results": {"notes": ["The anisotropic transition temperature is from equations that let the gap vary over the Fermi surface, and follow the density of states away from the Fermi level. At a quarter of that temperature, the middle 90% of the states at the Fermi level have gaps of 0.08 to 0.20 meV, a spread of 78% of their mean.", "With an eighth of the points on the mesh for the Fermi surface, λ comes out within 1%, and the transition within 0.1 K. The full mesh's density of states is within 3% of the converged one. The phonons' own mesh wasn't refined. At q = (0, 0, 1.5) and q = (0.5, 0, 0.5) in the reciprocal axes of the cell that is given, where a distortion would double the primitive cell, the phonons are merely interpolated, so an instability there could be missed."]}, "run_times": {"this_property": ["Our DFT code, r²SCAN single point, 2 runs (6 atoms): 4 s (80 k-points) and 8 s (10×10×10 k-mesh) on 4 vCPUs (AMD EPYC).", "Our DFT code, r²SCAN relaxation (6 atoms, 500 k-points, 2 steps): 7 s on 4 vCPUs (AMD EPYC).", "Our DFT code, r²SCAN DFPT electron–phonon coupling with its ground state, Boltzmann resistivity and Eliashberg equations (6 atoms, 432 k-points, 16-point q-mesh, 8,192-point fine k- and q-mesh): 15 min on 60 vCPUs (Intel Xeon).", "Together these used 15 vCPU-hours."]}}